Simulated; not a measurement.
{"material": "amorphous SiO₂/largely crystalline HfO₂ with an oxide layer of 75% Zr and 25% La", "family": "dipole layers between amorphous silica and largely crystalline hafnia", "design": {"dopant": "La", "codopant": "Zr", "share": 75}, "added_cations_1e14_per_cm2": {"La": 1.81, "Zr": 5.44}, "method": "Learned potentials made this structure. NEP89 quenched the two films, and PET-MAD relaxed them, and then, with every mass set to 25 u, melted the middle of the stack at 5000 K, held it at 3200 K for 4.5 ps, cooled it to 1400 K in 9 ps and then to 100 K, and relaxed it. r²SCAN at 500 eV (PAW, Γ point, dipole correction) then relaxed it for up to 12 steps, towards 0.12 eV/Å. Atoms tagged 0 stayed where the potentials put them, and those tagged 2 moved as one body. The undoped stacks' and crystalline oxides' values were calculated beforehand in the DFT code, with the same PAW files. A threshold shift is the vacuum step of a blank, which is the same stack with a layer of HfO₂, less this stack's.", "check_against_measurements": "This method missed its check: for six elements, differences between mean shifts were 0.32 V off, where 0.25 was allowed and predicting no change gives 0.44. That supports a large change's direction, and not its size. The other quantities are unchecked. No measured shift was compared for Zr.", "limits": "There is no silicon channel, gate metal or fixed charge, and the layer was put at the interface by hand. The potentials have no explicit long-range electrostatics. PET-MAD's energies favour large dipoles more than r²SCAN's do, so it probably exaggerates differences between layers. The slab's free faces can set its gap. The melt's height is fixed by an assumed volume for each oxide, which the added thickness mostly repeats.", "note": "This is one small glass. Its step scatters from glass to glass by 0.6 to 1.2 V, depending on the layer, so only the mean of many is a prediction. A state's shares are as the DFT code divides it among the atoms, and another division would give other shares.", "zero_of_the_shifts": "The blank only adds HfO₂ to HfO₂, which should shift nothing, yet its vacuum step lies 0.26 ± 0.05 V from that of the stack with no layer, for an unknown cause. So the zero of these shifts is unsure by about that much, and those from the blank were mostly more negative than the measured ones. This layer's mean shift is negative from the blank and positive from the stack with no layer, so the calculation doesn't show which way it moves a threshold.", "threshold_shift_of_all_cells_V": {"mean": -0.254, "standard_error": 0.067, "cells": 128, "mean_from_the_stack_with_no_layer": 0.01}, "r2SCAN": {"vacuum_step_hafnia_less_silica_eV": -1.481, "slab_gap_eV": 3.803, "highest_filled_state_shares": {"O": 0.94, "Si": 0.01, "Hf": 0.01, "Zr": 0.0, "La": 0.03}, "lowest_empty_state_shares": {"O": 0.39, "Si": 0.0, "Hf": 0.6, "Zr": 0.01, "La": 0.0}, "threshold_shift_V": 0.252, "largest_force_left_eV_per_angstrom": 0.113, "dopants": {"La": {"effective_coordination_number": 4.18, "oxygen_bond_angstrom": 2.391, "share_of_its_oxygens_on_Si": 0.22, "share_of_its_oxygens_on_Hf": 0.56}, "Zr": {"effective_coordination_number": 5.4, "oxygen_bond_angstrom": 2.082, "share_of_its_oxygens_on_Si": 0.15, "share_of_its_oxygens_on_Hf": 0.73}}, "Si_O_Si_bridges": 43, "oxygens_on_one_Si": 10, "O_O_bonds": 0}, "structure_from_the_learned_potentials": {"cell_angstrom": [10.5, 10.5, 29.0], "elements": "O Si O O Si Si O O O O O Si O Si O Si O O Si O O O O Si Si O Si O Si O Si O O O Si Si O O Si O O O Si O Si O Si Si Si O O O Si Si O O O Si O O O O O O O Si O O O O O O O O O Hf Hf O O O O O O O O Hf O O O O O O O Hf O O O O O O Hf Hf O O O O Hf O Hf Hf O O O Hf Hf O O O O Hf O O O Hf O Hf O O O Hf Hf Hf O Hf O Hf O Hf Hf Hf Hf O O Hf Zr Zr La O O Zr O O Zr O O O O O O Zr O O La O Zr O O", "tags": "10000011001001100010110110111100101010111001000100110000111000100000101021221112222212211222121221111221111112211112122111212222222222111122111111111111111111111111111", "positions_angstrom": [[8.345, 9.386, 9.458], [5.124, 1.172, 6.043], [5.323, 3.706, 8.381], [8.865, 1.651, 5.746], [7.66, 2.62, 6.265], [10.136, 1.412, 6.716], [1.672, 7.22, 15.872], [2.874, 2.063, 14.204], [8.237, 4.099, 6.013], [4.528, 6.225, 8.387], [9.377, 10.375, 15.035], [8.641, 9.618, 7.873], [7.549, 8.554, 5.022], [3.979, 2.501, 13.097], [3.965, 5.802, 11.848], [0.167, 6.698, 8.408], [8.772, 8.165, 7.171], [3.753, 8.69, 8.848], [2.95, 10.04, 9.226], [9.89, 0.076, 7.595], [10.121, 4.031, 9.97], [3.999, 0.347, 10.146], [0.75, 8.021, 7.611], [8.4, 6.701, 12.722], [0.925, 0.805, 10.744], [2.434, 0.303, 7.907], [7.233, 8.766, 10.481], [7.975, 7.96, 11.692], [2.895, 4.727, 11.265], [3.162, 4.479, 9.702], [5.025, 7.752, 8.432], [9.002, 6.321, 5.203], [6.131, 1.804, 10.115], [10.246, 2.674, 7.745], [8.108, 0.895, 15.12], [6.013, 2.256, 8.578], [7.917, 5.079, 16.53], [3.163, 4.462, 6.984], [0.03, 2.585, 9.384], [1.331, 5.261, 11.62], [6.296, 9.906, 11.228], [3.552, 1.296, 5.663], [1.809, 5.321, 6.682], [1.162, 0.666, 12.317], [9.44, 5.14, 6.231], [1.423, 5.681, 8.235], [2.34, 0.419, 6.297], [10.358, 5.356, 10.853], [8.935, 7.883, 5.563], [7.305, 10.165, 7.149], [1.578, 9.933, 10.097], [9.12, 5.497, 11.868], [4.047, 4.688, 8.376], [1.264, 8.144, 6.062], [5.156, 1.198, 7.681], [0.493, 4.634, 5.961], [6.2, 7.894, 9.562], [5.318, 0.697, 10.993], [1.537, 2.136, 9.903], [9.471, 5.82, 7.709], [0.996, 1.225, 5.892], [10.416, 8.448, 5.158], [6.901, 6.292, 13.266], [2.024, 6.709, 5.815], [6.22, 2.295, 5.553], [6.49, 9.203, 6.101], [7.465, 2.416, 7.869], [5.609, 8.139, 6.956], [10.352, 6.751, 9.98], [2.268, 9.375, 5.775], [9.898, 1.279, 10.212], [5.518, 10.246, 5.366], [4.377, 5.059, 23.928], [0.277, 5.178, 20.375], [6.861, 10.308, 22.161], [8.336, 3.308, 23.548], [9.374, 6.741, 19.83], [5.088, 8.562, 20.016], [1.612, 8.2, 13.378], [1.611, 3.305, 22.162], [4.379, 8.557, 23.925], [6.858, 3.309, 22.165], [9.583, 3.317, 21.96], [4.379, 1.558, 23.925], [5.607, 5.085, 20.336], [5.746, 5.059, 22.455], [4.336, 10.31, 21.968], [3.002, 1.931, 16.869], [8.316, 4.906, 19.821], [1.611, 6.805, 22.164], [1.937, 1.553, 23.975], [9.631, 1.56, 23.914], [0.322, 1.482, 20.26], [0.498, 5.056, 22.447], [8.571, 3.079, 17.997], [7.191, 8.56, 23.976], [1.936, 5.053, 23.977], [10.448, 6.582, 18.175], [10.269, 8.559, 20.287], [5.535, 1.546, 20.321], [2.096, 3.44, 15.574], [0.501, 8.554, 22.445], [4.332, 6.81, 21.97], [3.035, 1.873, 19.639], [8.52, 2.446, 14.764], [0.53, 2.426, 16.369], [4.322, 6.615, 19.809], [7.632, 7.141, 18.86], [6.408, 8.582, 18.012], [0.501, 1.554, 22.444], [7.192, 1.557, 23.975], [2.811, 7.055, 18.544], [3.095, 4.895, 19.912], [9.447, 10.4, 19.848], [7.01, 1.52, 18.456], [1.937, 8.556, 23.976], [9.524, 7.04, 13.854], [6.86, 6.808, 22.166], [1.614, 10.306, 22.159], [9.283, 3.633, 16.08], [5.328, 6.384, 17.998], [4.563, 8.609, 16.819], [9.63, 5.061, 23.921], [9.582, 3.281, 19.812], [9.631, 8.557, 23.916], [8.337, 6.806, 23.549], [4.331, 3.314, 21.97], [9.584, 6.809, 21.96], [7.189, 5.058, 23.978], [3.082, 3.304, 23.554], [8.337, 10.307, 23.546], [5.748, 1.558, 22.454], [9.587, 10.309, 21.96], [3.083, 10.304, 23.551], [7.67, 9.919, 18.962], [7.025, 5.076, 18.254], [2.673, 10.195, 18.378], [4.415, 3.319, 19.859], [3.083, 6.804, 23.554], [5.749, 8.559, 22.453], [3.53, 6.766, 16.571], [5.301, 0.201, 18.073], [2.739, 5.117, 14.275], [1.116, 6.381, 14.164], [4.988, 5.448, 13.518], [1.514, 5.365, 18.642], [6.146, 8.779, 14.427], [10.39, 0.049, 18.084], [5.068, 3.505, 13.772], [4.12, 0.054, 19.74], [5.844, 3.313, 18.361], [0.32, 4.67, 15.174], [1.393, 1.487, 18.163], [3.159, 3.296, 11.947], [6.892, 0.306, 14.252], [7.576, 0.999, 16.672], [8.29, 1.659, 20.039], [3.931, 9.922, 14.484], [1.673, 10.12, 15.788], [2.013, 10.046, 13.814], [0.751, 3.45, 18.614], [4.778, 1.262, 12.4], [10.029, 8.84, 16.424], [7.419, 8.512, 16.354], [3.596, 10.454, 16.482], [4.801, 6.708, 15.013], [2.74, 4.819, 17.0]]}, "structure_after_r2SCAN": {"cell_angstrom": [10.5, 10.5, 29.0], "elements": "O Si O O Si Si O O O O O Si O Si O Si O O Si O O O O Si Si O Si O Si O Si O O O Si Si O O Si O O O Si O Si O Si Si Si O O O Si Si O O O Si O O O O O O O Si O O O O O O O O O Hf Hf O O O O O O O O Hf O O O O O O O Hf O O O O O O Hf Hf O O O O Hf O Hf Hf O O O Hf Hf O O O O Hf O O O Hf O Hf O O O Hf Hf Hf O Hf O Hf O Hf Hf Hf Hf O O Hf Zr Zr La O O Zr O O Zr O O O O O O Zr O O La O Zr O O", "tags": "10000011001001100010110110111100101010111001000100110000111000100000101021221112222212211222121221111221111112211112122111212222222222111122111111111111111111111111111", "positions_angstrom": [[8.332, 9.425, 9.456], [5.124, 1.172, 6.043], [5.323, 3.706, 8.381], [8.865, 1.651, 5.746], [7.66, 2.62, 6.265], [10.136, 1.412, 6.716], [1.626, 7.37, 15.703], [2.911, 2.148, 14.191], [8.237, 4.099, 6.013], [4.528, 6.225, 8.387], [9.32, 10.59, 14.925], [8.641, 9.618, 7.873], [7.549, 8.554, 5.022], [3.999, 2.58, 13.074], [3.985, 5.863, 11.761], [0.167, 6.698, 8.408], [8.772, 8.165, 7.171], [3.753, 8.69, 8.848], [2.949, 10.04, 9.224], [9.89, 0.076, 7.595], [10.116, 4.055, 9.97], [3.988, 0.357, 10.145], [0.75, 8.021, 7.611], [8.395, 6.766, 12.688], [0.922, 0.843, 10.689], [2.434, 0.303, 7.907], [7.216, 8.798, 10.46], [7.978, 8.012, 11.656], [2.898, 4.775, 11.234], [3.14, 4.473, 9.679], [5.025, 7.752, 8.432], [9.002, 6.321, 5.203], [6.145, 1.803, 10.108], [10.246, 2.674, 7.745], [8.043, 1.1, 14.956], [6.013, 2.256, 8.578], [7.841, 5.286, 16.342], [3.163, 4.462, 6.984], [0.028, 2.615, 9.369], [1.334, 5.31, 11.593], [6.261, 9.911, 11.225], [3.552, 1.296, 5.663], [1.809, 5.321, 6.682], [1.164, 0.791, 12.26], [9.44, 5.14, 6.231], [1.423, 5.681, 8.235], [2.34, 0.419, 6.297], [10.353, 5.382, 10.845], [8.935, 7.883, 5.563], [7.305, 10.165, 7.149], [1.574, 9.949, 10.094], [9.123, 5.538, 11.867], [4.047, 4.688, 8.376], [1.264, 8.144, 6.062], [5.156, 1.198, 7.681], [0.493, 4.634, 5.961], [6.2, 7.902, 9.556], [5.306, 0.723, 10.984], [1.541, 2.158, 9.841], [9.471, 5.82, 7.709], [0.996, 1.225, 5.892], [10.416, 8.448, 5.158], [6.898, 6.355, 13.211], [2.024, 6.709, 5.815], [6.22, 2.295, 5.553], [6.49, 9.203, 6.101], [7.465, 2.416, 7.869], [5.609, 8.139, 6.956], [10.345, 6.773, 9.972], [2.268, 9.375, 5.775], [9.893, 1.311, 10.185], [5.518, 10.246, 5.366], [4.223, 5.328, 23.743], [0.152, 5.449, 20.184], [6.707, 10.577, 21.976], [8.182, 3.577, 23.362], [9.257, 7.0, 19.646], [4.991, 8.819, 19.854], [1.654, 8.265, 13.184], [1.457, 3.574, 21.977], [4.225, 8.826, 23.74], [6.704, 3.578, 21.98], [9.43, 3.586, 21.775], [4.225, 1.827, 23.74], [5.476, 5.337, 20.156], [5.592, 5.328, 22.27], [4.182, 10.579, 21.783], [2.926, 2.166, 16.786], [8.201, 5.163, 19.623], [1.457, 7.074, 21.979], [1.783, 1.822, 23.79], [9.477, 1.829, 23.729], [0.195, 1.743, 20.073], [0.344, 5.324, 22.262], [8.454, 3.304, 17.825], [7.037, 8.828, 23.791], [1.782, 5.322, 23.792], [10.344, 6.861, 18.0], [10.139, 8.818, 20.117], [5.407, 1.819, 20.135], [2.055, 3.601, 15.475], [0.347, 8.823, 22.26], [4.179, 7.079, 21.784], [2.912, 2.119, 19.495], [8.48, 2.651, 14.6], [0.452, 2.579, 16.234], [4.209, 6.873, 19.635], [7.526, 7.389, 18.665], [6.309, 8.84, 17.837], [0.347, 1.823, 22.259], [7.038, 1.826, 23.79], [2.703, 7.307, 18.374], [2.968, 5.158, 19.739], [9.318, 10.655, 19.664], [6.888, 1.781, 18.27], [1.783, 8.825, 23.79], [9.53, 7.169, 13.781], [6.706, 7.077, 21.98], [1.46, 10.574, 21.974], [9.232, 3.819, 15.933], [5.215, 6.614, 17.824], [4.483, 8.844, 16.667], [9.476, 5.329, 23.736], [9.456, 3.537, 19.623], [9.477, 8.825, 23.731], [8.183, 7.075, 23.364], [4.177, 3.582, 21.785], [9.43, 7.078, 21.775], [7.035, 5.327, 23.793], [2.928, 3.573, 23.369], [8.184, 10.575, 23.36], [5.594, 1.826, 22.269], [9.433, 10.578, 21.775], [2.93, 10.573, 23.366], [7.549, 10.184, 18.784], [6.926, 5.32, 18.053], [2.584, 10.436, 18.213], [4.283, 3.58, 19.668], [2.929, 7.073, 23.369], [5.595, 8.827, 22.268], [3.487, 6.996, 16.434], [5.184, 0.458, 17.891], [2.726, 5.198, 14.149], [1.115, 6.489, 14.015], [4.973, 5.539, 13.457], [1.404, 5.615, 18.457], [6.118, 8.957, 14.24], [10.298, 0.255, 17.928], [5.096, 3.594, 13.724], [4.014, 0.311, 19.571], [5.727, 3.574, 18.172], [0.294, 4.834, 15.054], [1.278, 1.704, 18.036], [3.156, 3.356, 11.932], [6.874, 0.488, 14.041], [7.434, 1.249, 16.478], [8.166, 1.917, 19.86], [3.916, 10.058, 14.349], [1.648, 10.261, 15.624], [2.026, 10.108, 13.661], [0.615, 3.713, 18.415], [4.767, 1.335, 12.364], [9.982, 9.005, 16.258], [7.327, 8.757, 16.192], [3.529, 10.704, 16.316], [4.733, 6.894, 14.857], [2.68, 5.033, 16.867]]}, "run_times": ["melt and quench of 2 cells with the learned potential PET-MAD, 64 runs (167 atoms): 2,457 to 5,868 s each on 4 vCPUs (AMD EPYC, Intel Xeon).", "r²SCAN relaxation, 128 runs (167 atoms): 83 to 925 s each on 16 vCPUs (AMD EPYC, Intel Xeon).", "HSE06 single point, 4 runs (167 atoms): 431 to 597 s each on 16 vCPUs (AMD EPYC)."]}